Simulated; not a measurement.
{"material": "amorphous SiO₂/largely crystalline HfO₂ with an oxide layer of 50% In and 50% Nb", "family": "dipole layers between amorphous silica and largely crystalline hafnia", "design": {"dopant": "Nb", "codopant": "In", "share": 50}, "added_cations_1e14_per_cm2": {"In": 3.63, "Nb": 3.63}, "method": "Learned potentials made this structure. NEP89 quenched the two films, and PET-MAD relaxed them, and then, with every mass set to 25 u, melted the middle of the stack at 5000 K, held it at 3200 K for 4.5 ps, cooled it to 1400 K in 9 ps and then to 100 K, and relaxed it. r²SCAN at 500 eV (PAW, Γ point, dipole correction) then relaxed it for up to 12 steps, towards 0.12 eV/Å. Atoms tagged 0 stayed where the potentials put them, and those tagged 2 moved as one body. The undoped stacks' and crystalline oxides' values were calculated beforehand in the DFT code, with the same PAW files. A threshold shift is the vacuum step of a blank, which is the same stack with a layer of HfO₂, less this stack's.", "check_against_measurements": "This method missed its check: for six elements, differences between mean shifts were 0.32 V off, where 0.25 was allowed and predicting no change gives 0.44. That supports a large change's direction, and not its size. The other quantities are unchecked. No measured shift was compared for In. No measured shift was compared for Nb.", "limits": "There is no silicon channel, gate metal or fixed charge, and the layer was put at the interface by hand. The potentials have no explicit long-range electrostatics. PET-MAD's energies favour large dipoles more than r²SCAN's do, so it probably exaggerates differences between layers. The slab's free faces can set its gap. The melt's height is fixed by an assumed volume for each oxide, which the added thickness mostly repeats.", "note": "This is one small glass. Its step scatters from glass to glass by 0.6 to 1.2 V, depending on the layer, so only the mean of many is a prediction. A state's shares are as the DFT code divides it among the atoms, and another division would give other shares.", "zero_of_the_shifts": "The blank only adds HfO₂ to HfO₂, which should shift nothing, yet its vacuum step lies 0.26 ± 0.05 V from that of the stack with no layer, for an unknown cause. So the zero of these shifts is unsure by about that much, and those from the blank were mostly more negative than the measured ones. This layer's mean shift is negative from the blank and positive from the stack with no layer, so the calculation doesn't show which way it moves a threshold.", "threshold_shift_of_all_cells_V": {"mean": -0.036, "standard_error": 0.068, "cells": 126, "mean_from_the_stack_with_no_layer": 0.229}, "r2SCAN": {"vacuum_step_hafnia_less_silica_eV": -2.399, "slab_gap_eV": 2.831, "highest_filled_state_shares": {"Si": 0.04, "O": 0.95, "Hf": 0.0, "In": 0.0, "Nb": 0.0}, "lowest_empty_state_shares": {"Si": 0.01, "O": 0.42, "Hf": 0.12, "In": 0.22, "Nb": 0.22}, "threshold_shift_V": 0.62, "largest_force_left_eV_per_angstrom": 0.101, "dopants": {"In": {"effective_coordination_number": 4.16, "oxygen_bond_angstrom": 2.097, "share_of_its_oxygens_on_Si": 0.59, "share_of_its_oxygens_on_Hf": 0.41}, "Nb": {"effective_coordination_number": 4.8, "oxygen_bond_angstrom": 1.921, "share_of_its_oxygens_on_Si": 0.37, "share_of_its_oxygens_on_Hf": 0.42}}, "Si_O_Si_bridges": 38, "oxygens_on_one_Si": 20, "O_O_bonds": 0}, "structure_from_the_learned_potentials": {"cell_angstrom": [10.5, 10.5, 29.0], "elements": "Si O O Si O O O O O O O O O O Si O O O O Si O Si O Si O O O Si O O Si O Si Si O O O O O Si O O Si Si Si Si Si O O O O O O Si Si O O O Si Si Si Si O O O O O O Si Si O O O O O Hf O O Hf Hf O O O Hf Hf O Hf O Hf O O Hf O O O O O O O O O O Hf Hf O Hf O Hf Hf Hf O O Hf O O O O O O O O Hf O O O O O O Hf O O Hf O Hf Hf O Hf O Hf Hf Hf O O O In O O O O O O In O O Nb O In Nb Nb O In O Nb O O O O O", "tags": "011000001100101101111111010100100110011011101011111001101100001100000110122221121212221222111222221221211121111121112211121121211222111122212122111111111111111111111111", "positions_angstrom": [[5.218, 5.362, 7.786], [0.877, 0.834, 14.166], [7.985, 4.685, 9.512], [4.324, 3.213, 5.897], [1.137, 1.319, 5.712], [6.629, 0.207, 5.915], [0.399, 10.289, 7.867], [4.559, 6.758, 7.227], [2.546, 3.018, 10.102], [4.983, 9.12, 10.434], [2.836, 3.386, 5.255], [2.194, 7.564, 6.442], [0.922, 8.558, 9.879], [7.838, 1.337, 8.032], [1.67, 3.763, 8.952], [9.934, 6.287, 9.837], [4.456, 1.588, 6.025], [9.249, 9.795, 9.479], [6.94, 7.145, 10.106], [8.067, 0.072, 11.961], [5.44, 5.263, 9.386], [4.241, 9.949, 9.217], [3.208, 0.485, 9.881], [7.602, 0.625, 15.049], [0.028, 6.51, 5.294], [9.64, 0.197, 12.093], [10.154, 7.907, 7.448], [1.152, 2.17, 13.176], [5.563, 3.87, 5.021], [4.366, 4.037, 7.319], [4.208, 5.76, 16.268], [4.326, 9.26, 6.074], [7.028, 4.199, 5.722], [9.499, 5.011, 8.978], [9.143, 7.651, 16.5], [3.38, 8.829, 8.439], [7.637, 2.713, 5.931], [9.64, 8.773, 14.089], [4.416, 1.864, 11.728], [1.472, 2.885, 5.991], [4.438, 6.574, 17.694], [9.093, 1.092, 15.465], [6.553, 8.66, 10.365], [0.607, 7.782, 6.124], [9.101, 7.469, 14.817], [0.201, 0.11, 6.245], [0.182, 0.758, 15.675], [7.951, 4.348, 14.376], [1.746, 1.389, 11.898], [10.32, 3.106, 13.185], [6.979, 9.458, 9.03], [1.792, 2.91, 7.583], [9.182, 0.542, 5.934], [6.814, 5.542, 10.235], [7.953, 0.238, 9.222], [9.522, 5.233, 7.344], [5.62, 5.882, 15.534], [0.057, 3.789, 9.311], [10.381, 8.952, 8.68], [7.81, 1.194, 6.43], [5.103, 0.162, 6.467], [3.623, 8.076, 7.013], [2.212, 5.282, 8.859], [7.637, 0.977, 10.66], [5.194, 0.178, 8.074], [0.514, 9.245, 5.41], [6.644, 5.122, 7.017], [0.252, 3.848, 5.518], [9.777, 5.136, 5.756], [3.055, 1.721, 10.904], [6.987, 9.858, 15.914], [8.309, 4.967, 5.035], [7.175, 1.904, 20.344], [5.422, 8.545, 22.155], [5.423, 5.826, 21.97], [1.925, 7.08, 23.552], [1.924, 5.827, 21.97], [3.822, 9.258, 16.634], [8.831, 5.944, 19.851], [5.42, 1.825, 23.544], [7.19, 9.843, 20.358], [3.67, 0.532, 23.908], [3.757, 9.834, 20.165], [7.171, 9.663, 22.441], [0.172, 4.418, 22.458], [1.919, 3.3, 22.162], [2.094, 0.646, 19.906], [7.168, 2.972, 23.978], [8.919, 1.825, 23.546], [8.921, 3.303, 22.165], [0.11, 4.688, 20.221], [2.847, 2.526, 15.702], [6.206, 1.472, 18.087], [7.171, 8.227, 23.974], [1.915, 0.576, 21.957], [8.926, 5.831, 21.976], [8.918, 0.578, 21.957], [1.924, 8.547, 22.154], [10.383, 7.186, 19.447], [0.169, 2.972, 23.979], [5.42, 0.574, 21.956], [1.005, 1.943, 16.448], [3.671, 4.415, 22.451], [8.828, 0.487, 19.872], [1.84, 4.679, 18.298], [3.471, 3.342, 18.714], [3.673, 8.228, 23.973], [1.821, 6.083, 19.722], [5.125, 0.442, 16.608], [0.067, 3.538, 18.231], [5.516, 9.49, 18.319], [3.683, 7.211, 19.919], [5.422, 7.079, 23.553], [3.684, 4.183, 16.528], [6.446, 1.709, 15.401], [1.928, 7.372, 18.018], [7.168, 0.53, 23.913], [3.675, 5.784, 23.925], [3.059, 6.368, 15.231], [0.194, 10.333, 20.347], [2.24, 3.114, 13.906], [3.672, 9.663, 22.437], [7.126, 4.704, 20.363], [9.155, 2.078, 18.631], [7.173, 5.784, 23.931], [1.889, 9.736, 18.479], [8.923, 8.55, 22.163], [1.507, 2.344, 19.114], [7.237, 3.162, 18.862], [5.422, 3.299, 22.159], [0.18, 5.784, 23.934], [1.918, 1.825, 23.545], [3.558, 4.712, 20.276], [5.563, 0.524, 19.846], [5.321, 5.911, 19.664], [0.435, 9.83, 16.294], [0.173, 9.665, 22.439], [0.167, 0.53, 23.914], [8.925, 7.082, 23.559], [0.194, 8.588, 17.811], [7.171, 4.417, 22.456], [7.337, 9.139, 11.717], [3.669, 2.973, 23.974], [0.176, 8.228, 23.972], [5.374, 2.016, 13.472], [4.883, 6.884, 13.083], [8.748, 4.586, 18.383], [7.662, 6.972, 14.276], [7.115, 6.962, 19.082], [4.038, 1.156, 14.912], [6.758, 5.262, 11.833], [7.351, 8.515, 17.636], [10.219, 4.076, 16.256], [5.353, 4.016, 13.772], [3.078, 7.029, 13.414], [2.36, 8.725, 13.244], [1.417, 6.608, 10.147], [6.334, 5.583, 13.706], [9.726, 4.385, 14.527], [3.913, 1.869, 20.017], [0.56, 9.528, 12.798], [3.664, 1.67, 17.411], [3.491, 8.567, 18.327], [5.423, 4.15, 18.58], [7.346, 0.65, 13.379], [2.165, 6.18, 12.086], [8.998, 9.557, 18.413], [10.145, 6.212, 14.394]]}, "structure_after_r2SCAN": {"cell_angstrom": [10.5, 10.5, 29.0], "elements": "Si O O Si O O O O O O O O O O Si O O O O Si O Si O Si O O O Si O O Si O Si Si O O O O O Si O O Si Si Si Si Si O O O O O O Si Si O O O Si Si Si Si O O O O O O Si Si O O O O O Hf O O Hf Hf O O O Hf Hf O Hf O Hf O O Hf O O O O O O O O O O Hf Hf O Hf O Hf Hf Hf O O Hf O O O O O O O O Hf O O O O O O Hf O O Hf O Hf Hf O Hf O Hf Hf Hf O O O In O O O O O O In O O Nb O In Nb Nb O In O Nb O O O O O", "tags": "011000001100101101111111010100100110011011101011111001101100001100000110122221121212221222111222221221211121111121112211121121211222111122212122111111111111111111111111", "positions_angstrom": [[5.218, 5.362, 7.786], [0.758, 0.761, 13.912], [7.984, 4.666, 9.488], [4.324, 3.213, 5.897], [1.137, 1.319, 5.712], [6.629, 0.207, 5.915], [0.399, 10.289, 7.867], [4.559, 6.758, 7.227], [2.553, 3.099, 10.063], [5.001, 9.179, 10.401], [2.836, 3.386, 5.255], [2.194, 7.564, 6.442], [0.85, 8.591, 9.996], [7.838, 1.337, 8.032], [1.665, 3.808, 8.91], [9.899, 6.333, 9.792], [4.456, 1.588, 6.025], [9.229, 9.788, 9.459], [6.878, 7.091, 10.073], [7.975, 0.068, 11.856], [5.399, 5.211, 9.377], [4.224, 9.974, 9.194], [3.133, 0.503, 9.749], [7.434, 0.586, 14.868], [0.028, 6.51, 5.294], [9.531, 0.293, 12.012], [10.154, 7.907, 7.448], [0.904, 2.075, 12.908], [5.563, 3.87, 5.021], [4.366, 4.037, 7.319], [4.027, 5.727, 16.031], [4.326, 9.26, 6.074], [7.028, 4.199, 5.722], [9.484, 5.022, 8.963], [9.064, 7.605, 16.125], [3.38, 8.829, 8.439], [7.637, 2.713, 5.931], [9.7, 8.589, 13.633], [4.302, 1.796, 11.63], [1.472, 2.885, 5.991], [4.194, 6.523, 17.471], [8.945, 0.973, 15.256], [6.538, 8.62, 10.285], [0.607, 7.782, 6.124], [9.059, 7.386, 14.443], [0.201, 0.11, 6.245], [0.05, 0.655, 15.383], [7.746, 4.273, 14.233], [1.581, 1.338, 11.638], [10.042, 2.967, 12.891], [6.996, 9.351, 8.912], [1.792, 2.91, 7.583], [9.182, 0.542, 5.934], [6.782, 5.488, 10.189], [7.899, 0.18, 9.155], [9.522, 5.233, 7.344], [5.499, 5.876, 15.413], [0.069, 3.838, 9.326], [10.381, 8.952, 8.68], [7.81, 1.194, 6.43], [5.103, 0.162, 6.467], [3.623, 8.076, 7.013], [2.184, 5.332, 8.744], [7.478, 0.92, 10.554], [5.194, 0.178, 8.074], [0.514, 9.245, 5.41], [6.644, 5.122, 7.017], [0.252, 3.848, 5.518], [9.777, 5.136, 5.756], [2.963, 1.726, 10.784], [6.771, 9.807, 15.675], [8.309, 4.967, 5.035], [6.944, 1.887, 20.053], [5.182, 8.547, 21.851], [5.183, 5.828, 21.666], [1.685, 7.083, 23.248], [1.684, 5.829, 21.666], [3.61, 9.211, 16.354], [8.609, 5.9, 19.541], [5.18, 1.827, 23.24], [6.959, 9.821, 20.059], [3.43, 0.534, 23.604], [3.514, 9.82, 19.879], [6.931, 9.665, 22.137], [-0.068, 4.42, 22.154], [1.679, 3.302, 21.858], [1.852, 0.62, 19.6], [6.928, 2.974, 23.674], [8.679, 1.827, 23.242], [8.681, 3.306, 21.861], [-0.13, 4.666, 19.937], [2.619, 2.5, 15.4], [5.97, 1.442, 17.815], [6.931, 8.229, 23.67], [1.675, 0.579, 21.653], [8.686, 5.834, 21.673], [8.678, 0.58, 21.654], [1.684, 8.549, 21.85], [10.156, 7.143, 19.143], [-0.071, 2.974, 23.676], [5.18, 0.576, 21.652], [0.823, 1.844, 16.207], [3.431, 4.417, 22.147], [8.598, 0.44, 19.551], [1.601, 4.646, 18.0], [3.237, 3.316, 18.426], [3.433, 8.231, 23.669], [1.586, 6.056, 19.411], [4.888, 0.421, 16.336], [-0.16, 3.48, 17.921], [5.275, 9.466, 18.056], [3.453, 7.208, 19.651], [5.182, 7.081, 23.249], [3.467, 4.162, 16.242], [6.302, 1.694, 15.226], [1.705, 7.326, 17.72], [6.928, 0.533, 23.609], [3.435, 5.786, 23.621], [2.931, 6.426, 15.019], [-0.045, 10.304, 20.049], [1.944, 3.089, 13.641], [3.432, 9.666, 22.133], [6.903, 4.692, 20.062], [8.92, 2.034, 18.334], [6.933, 5.786, 23.627], [1.659, 9.695, 18.19], [8.683, 8.552, 21.859], [1.275, 2.325, 18.844], [7.01, 3.132, 18.566], [5.182, 3.301, 21.855], [-0.06, 5.787, 23.63], [1.678, 1.827, 23.241], [3.322, 4.703, 19.978], [5.325, 0.507, 19.554], [5.085, 5.889, 19.365], [0.317, 9.72, 15.972], [-0.067, 9.668, 22.135], [-0.073, 0.532, 23.61], [8.685, 7.084, 23.255], [-0.028, 8.497, 17.46], [6.931, 4.42, 22.152], [7.365, 9.085, 11.613], [3.429, 2.975, 23.67], [-0.064, 8.23, 23.669], [5.29, 2.075, 13.316], [4.828, 6.92, 12.913], [8.529, 4.546, 18.072], [7.56, 6.947, 14.013], [6.898, 6.926, 18.749], [3.87, 1.166, 14.655], [6.695, 5.147, 11.757], [7.127, 8.465, 17.325], [10.062, 3.976, 15.962], [5.115, 4.058, 13.633], [3.009, 7.08, 13.211], [2.29, 8.736, 12.872], [1.388, 6.579, 10.095], [6.19, 5.585, 13.574], [9.527, 4.26, 14.24], [3.671, 1.844, 19.728], [0.472, 9.415, 12.176], [3.437, 1.636, 17.135], [3.255, 8.549, 18.055], [5.19, 4.115, 18.305], [7.189, 0.63, 13.217], [2.132, 6.087, 11.97], [8.782, 9.507, 18.089], [10.008, 6.052, 14.068]]}, "run_times": ["melt and quench of 2 cells with the learned potential PET-MAD, 64 runs (168 atoms): 4,223 to 6,777 s each on 4 vCPUs (AMD EPYC).", "r²SCAN relaxation, 127 runs (168 atoms): 143 to 1,041 s each on 16 vCPUs (AMD EPYC, Intel Xeon).", "HSE06 single point, 4 runs (168 atoms): 606 to 761 s each on 16 vCPUs (AMD EPYC, Intel Xeon)."]}